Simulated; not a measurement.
{"formula": "AgBiCdF6", "space_group": "P-6", "property": "Bader charges", "method": {"name": "r²SCAN, with Bader's analysis of the density", "program": "our DFT code", "known_error": "In our tests on over 100 crystals, our DFT code's and VASP's mean charges of an element differed by 0.01 e in the median, and by about 0.3 e at most, in perchlorates, where our DFT code's match a calculation with all the electrons."}, "notes": ["A Bader charge is not an oxidation state: in a salt it's usually smaller, and in an alloy it also counts how the atoms share the space.", "Our own script averages the atoms' charges, and gives any maximum of the density on a bond between two like atoms of a non-metal or metalloid to those atoms.", "The values leave out spin–orbit coupling.", "The remaining notes are on the crystal's structure and ground state.", "r²SCAN puts Cu's and Ag's filled d levels too high, so such a compound's gap is typically 1 to 2 eV too narrow, and can close.", "With spin–orbit coupling a gap in r²SCAN is usually too narrow, so it needn't be nearer the real one than the gap without."], "values": {"mean_charges_e": {"Ag": 0.79, "Bi": 2.26, "Cd": 1.55, "F": -0.77}, "mean_basin_volumes_Å3": {"Ag": 18.2, "Bi": 14.9, "Cd": 13.2, "F": 11.9}}, "structure": {"cell": {"a": 6.187, "c": 3.547}, "sites": [["Ag", "1a", 0, 0, 0], ["Bi", "1c", "1/3", "2/3", 0], ["Cd", "1f", "2/3", "1/3", 0.5], ["F", "3j", 0.413, 0.0848, 0], ["F", "3k", 0.0896, 0.7045, 0.5]], "relaxed_in": "r²SCAN", "starting_structure": "a calculated one, made by putting other elements into a structure from the Materials Project or the Crystallography Open Database and relaxing it with the learned potential PET-OMat"}, "ground_state": {"method": "r²SCAN", "program": "our DFT code", "energy_above_hull_meV_per_atom": 0, "magnetic_order": "none"}, "notes_on_the_results": {"notes": ["The remaining notes are on the crystal's structure and ground state.", "The crystal's relaxation began in space group P3 with 9 atoms in the primitive cell, and ended within 0.03 Å of the higher symmetry of space group P-6."]}, "run_times": {"this_property": ["Our DFT code, r²SCAN single point with Bader charges (9 atoms, 360 k-points): 20 s on 4 vCPUs (Intel Xeon)."]}}